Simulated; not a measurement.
{"formula": "TiNiSn", "space_group": "F-43m", "property": "relaxed structure and ground state", "method": {"name": "r²SCAN", "program": "VASP 6.6.1", "in_general": "The crystal is relaxed with density functional theory in VASP, a plane-wave PAW code, using r²SCAN, a meta-GGA functional, with spin. DFT starts from a learned potential's guess (PET-MAD or PET-OMat) where that lies near the starting structure, and from the starting structure too where the guess goes far. A few collinear magnetic orders are tried wherever a moment survives, and the relaxation keeps the starting symmetry unless such an order lowers it. All this is at 0 K, for perfectly ordered crystals, without zero-point energy, spin–orbit coupling, a Hubbard U or long-range dispersion forces. VASP gives the energies, forces and stresses, and our own optimiser moves the atoms and the cell, with the stress corrected for the finite cutoff."}, "values": {"volume_Å3_per_atom": 17.17, "density_g_per_cm3": 7.26, "formation_energy_eV_per_atom": -0.579, "cohesive_energy_eV_per_atom": 4.75, "band_gap_eV": 0.55, "least_direct_gap_eV": 1.37, "magnetic_order": "none"}, "structure": {"cell": {"a": 5.906}, "sites": [["Ti", "4a", 0, 0, 0], ["Ni", "4c", 0.25, 0.25, 0.25], ["Sn", "4b", 0.5, 0.5, 0.5]], "relaxed_in": "r²SCAN", "starting_structure": "a calculated one from the Materials Project", "before_relaxation": {"space_group": "F-43m", "cell": {"a": 5.907}, "sites": [["Ti", "4a", 0, 0, 0], ["Ni", "4c", 0.25, 0.25, 0.25], ["Sn", "4b", 0.5, 0.5, 0.5]]}}, "notes_on_the_results": {"notes": ["Relaxed TiNiSn: space group F-43m, 3 atoms in the primitive cell, 17.17 Å³ per atom, 7.26 g/cm³", "Neighbours: Ti has 4 Ni at 2.56 Å and 6 Sn at 2.95 Å. Ni has 4 Ti at 2.56 Å and 4 Sn at 2.56 Å. Sn has 4 Ni at 2.56 Å and 6 Ti at 2.95 Å.", "Formation energy: −0.579 eV per atom, from ω-Ti (space group P6/mmm, lower in r²SCAN than its usual form), ferromagnetic fcc Ni (space group Fm-3m) and grey Sn (space group Fd-3m).", "Cohesive energy: 4.75 eV per atom, from free atoms. The elements' own are Ti 4.67, Ni 4.63, Sn 3.22. These all leave out spin–orbit coupling, which usually lowers a free atom's energy more than a bound one's, and so would probably lower the crystal's cohesive energy by up to about 0.14 eV per atom.", "Magnetism: no moments survive from a start with parallel spins.", "Band gap (r²SCAN): 0.55 eV, indirect, from Γ to X. The least direct gap is 1.37 eV, at a point near k = (0.26, 0.17, 0). Here k is in the reciprocal axes of the conventional cell."]}, "run_times": {"this_calculation": ["VASP, r²SCAN single point, 3 runs (3 atoms): from 42 s (5×5×5 k-mesh, spin-polarised, light settings) to 46 s (7×7×7 k-mesh) on 4 vCPUs (AMD EPYC), summing to 2.2 min.", "The learned potential PET-OMat, finite-difference Hessian to precondition DFT's relaxation (3 atoms): 7 s on 4 vCPUs (Intel Xeon).", "VASP, r²SCAN relaxation (3 atoms, 6×6×6 k-mesh, 2 steps): 74 s on 4 vCPUs (AMD EPYC).", "VASP, r²SCAN single point with band energies (3 atoms, 7×7×7 k-mesh, bands at 152 k-points): 2.4 min on 4 vCPUs (AMD EPYC).", "Together these used 24 vCPU-minutes."]}}